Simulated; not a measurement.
{"material": "amorphous SiO₂/largely crystalline HfO₂ with an oxide layer of 75% Te and 25% Sr", "family": "dipole layers between amorphous silica and largely crystalline hafnia", "design": {"dopant": "Sr", "codopant": "Te", "share": 75}, "added_cations_1e14_per_cm2": {"Sr": 1.81, "Te": 5.44}, "method": "Learned potentials made this structure. NEP89 quenched the two films, and PET-MAD relaxed them, and then, with every mass set to 25 u, melted the middle of the stack at 5000 K, held it at 3200 K for 4.5 ps, cooled it to 1400 K in 9 ps and then to 100 K, and relaxed it. r²SCAN at 500 eV (PAW, Γ point, dipole correction) then relaxed it for up to 12 steps, towards 0.12 eV/Å. Atoms tagged 0 stayed where the potentials put them, and those tagged 2 moved as one body. The undoped stacks' and crystalline oxides' values were calculated beforehand in the DFT code, with the same PAW files. A threshold shift is the vacuum step of a blank, which is the same stack with a layer of HfO₂, less this stack's.", "check_against_measurements": "This method missed its check: for six elements, differences between mean shifts were 0.32 V off, where 0.25 was allowed and predicting no change gives 0.44. That supports a large change's direction, and not its size. The other quantities are unchecked. Measured with Sr alone, in other stacks: the most negative of five caps of unknown dose (Kirsch et al., Applied Physics Letters, 2008), whose shifts were 0.25 to 0.6 V in size (Sivasubramani et al., VLSI Symposium 2007). No measured shift was compared for Te.", "limits": "There is no silicon channel, gate metal or fixed charge, and the layer was put at the interface by hand. The potentials have no explicit long-range electrostatics. PET-MAD's energies favour large dipoles more than r²SCAN's do, so it probably exaggerates differences between layers. The slab's free faces can set its gap. The melt's height is fixed by an assumed volume for each oxide, which the added thickness mostly repeats.", "note": "This is one small glass. Its step scatters from glass to glass by 0.6 to 1.2 V, depending on the layer, so only the mean of many is a prediction. A state's shares are as the DFT code divides it among the atoms, and another division would give other shares.", "zero_of_the_shifts": "The blank only adds HfO₂ to HfO₂, which should shift nothing, yet its vacuum step lies 0.26 ± 0.05 V from that of the stack with no layer, for an unknown cause. So the zero of these shifts is unsure by about that much, and those from the blank were mostly more negative than the measured ones.", "threshold_shift_of_all_cells_V": {"mean": -0.873, "standard_error": 0.079, "cells": 127, "mean_from_the_stack_with_no_layer": -0.61}, "r2SCAN": {"vacuum_step_hafnia_less_silica_eV": -0.43, "slab_gap_eV": 2.942, "highest_filled_state_shares": {"O": 0.94, "Si": 0.03, "Hf": 0.01, "Te": 0.03, "Sr": 0.0}, "lowest_empty_state_shares": {"O": 0.43, "Si": 0.01, "Hf": 0.07, "Te": 0.47, "Sr": 0.02}, "threshold_shift_V": -0.536, "largest_force_left_eV_per_angstrom": 0.047, "dopants": {"Sr": {"effective_coordination_number": 4.05, "oxygen_bond_angstrom": 2.476, "share_of_its_oxygens_on_Si": 0.44, "share_of_its_oxygens_on_Hf": 0.22}, "Te": {"effective_coordination_number": 3.16, "oxygen_bond_angstrom": 1.907, "share_of_its_oxygens_on_Si": 0.25, "share_of_its_oxygens_on_Hf": 0.6}}, "Si_O_Si_bridges": 45, "oxygens_on_one_Si": 7, "O_O_bonds": 0}, "HSE06_on_that_structure": {"vacuum_step_hafnia_less_silica_eV": -0.461, "slab_gap_eV": 4.029}, "structure_from_the_learned_potentials": {"cell_angstrom": [10.5, 10.5, 30.0], "elements": "O Si Si Si O O O Si O O O O O O O Si O O Si Si O O Si O O Si O O Si O Si O Si O Si O O O Si O O O O O Si Si O O O Si O O O O Si O O Si O O O O O Si O Si O Si Si Si O O O O Hf O O O Hf Hf O Hf O Hf Hf O O Hf O O O O Hf O O O O Hf Hf O O O Hf O O Hf O O O O Hf O Hf Hf O O Hf Hf Hf O O O O O O O O O Hf O O Hf Hf Hf Hf O O O O Hf O O O O Te Sr O O O O O O O Sr Te O Te Te O O O Te Te O O O", "tags": "0001010110010101001110110111000101111000000100001001010101111010110001011212121111122222121211121222222211212221121212112122121111212212112221111111111111111111111111", "positions_angstrom": [[7.743, 0.365, 5.733], [9.655, 6.299, 8.352], [7.18, 1.645, 6.608], [9.072, 7.034, 11.444], [1.966, 5.513, 5.935], [2.703, 3.78, 9.906], [10.245, 7.582, 7.567], [2.275, 9.145, 10.496], [1.881, 0.18, 11.073], [6.762, 8.245, 5.539], [7.498, 1.3, 8.186], [8.624, 0.553, 12.53], [8.402, 5.485, 7.701], [6.888, 6.4, 14.45], [0.429, 5.288, 8.274], [9.008, 1.746, 13.565], [3.124, 0.401, 6.96], [3.268, 7.054, 7.698], [1.571, 2.816, 13.914], [1.662, 3.678, 11.132], [7.81, 6.121, 11.91], [9.973, 4.476, 5.982], [4.275, 7.233, 11.253], [5.505, 7.292, 12.3], [5.882, 6.712, 7.526], [2.153, 5.663, 15.064], [8.64, 8.59, 11.611], [7.262, 10.261, 10.306], [1.796, 0.036, 7.83], [5.55, 1.588, 6.409], [4.544, 6.226, 8.284], [1.34, 8.011, 11.136], [3.195, 3.532, 8.376], [9.312, 6.692, 9.872], [1.412, 6.59, 12.204], [8.234, 3.1, 13.066], [1.744, 6.671, 13.852], [1.057, 1.199, 8.724], [6.973, 10.341, 8.735], [4.412, 6.795, 5.399], [4.245, 4.676, 7.902], [9.366, 8.758, 5.547], [4.045, 2.17, 8.485], [3.066, 6.378, 11.804], [7.913, 9.271, 6.128], [8.308, 4.665, 6.304], [7.144, 5.593, 5.5], [2.264, 9.379, 8.875], [2.345, 2.942, 12.455], [2.872, 6.86, 6.12], [5.365, 10.351, 8.377], [4.765, 6.572, 9.842], [7.734, 9.245, 7.776], [3.805, 8.828, 11.028], [6.051, 6.814, 5.914], [5.809, 2.029, 11.779], [7.751, 3.126, 6.278], [8.612, 10.12, 11.209], [1.368, 4.254, 14.578], [2.607, 1.813, 14.676], [3.789, 5.412, 15.165], [1.903, 3.441, 7.364], [10.237, 6.809, 12.502], [0.908, 4.65, 6.841], [1.032, 5.066, 11.545], [6.526, 6.186, 12.935], [0.64, 10.018, 6.858], [0.274, 8.526, 6.367], [4.538, 0.976, 7.527], [0.688, 1.047, 10.279], [1.712, 7.989, 5.729], [0.491, 2.551, 10.816], [7.09, 0.429, 17.185], [2.202, 5.747, 22.779], [10.113, 2.271, 20.473], [10.175, 2.251, 22.573], [5.874, 9.31, 19.037], [2.203, 9.247, 22.782], [4.832, 2.23, 20.46], [4.686, 5.64, 20.45], [8.085, 4.197, 17.18], [10.264, 5.677, 20.38], [6.104, 5.589, 18.995], [3.669, 9.246, 24.18], [6.333, 0.503, 23.078], [7.448, 2.254, 22.78], [4.92, 5.752, 22.596], [6.333, 7.501, 23.078], [0.907, 0.453, 20.932], [4.964, 0.5, 24.552], [2.271, 3.382, 16.926], [7.779, 4.003, 24.596], [10.033, 9.427, 20.457], [3.559, 3.945, 20.468], [0.003, 4.374, 18.271], [7.446, 9.252, 22.783], [6.076, 7.455, 20.911], [3.668, 2.245, 24.18], [8.925, 2.251, 24.16], [10.218, 7.501, 24.527], [7.777, 0.504, 24.595], [10.174, 5.75, 22.573], [3.668, 5.746, 24.178], [4.92, 9.251, 22.597], [9.226, 8.851, 16.372], [2.254, 0.533, 19.206], [2.52, 7.495, 24.596], [1.613, 6.078, 16.509], [2.521, 3.996, 24.596], [4.964, 7.497, 24.553], [1.089, 0.496, 23.061], [1.447, 5.966, 19.261], [2.515, 7.279, 18.076], [1.089, 3.996, 23.058], [1.062, 2.209, 19.049], [2.52, 0.496, 24.601], [7.428, 4.071, 19.307], [8.925, 5.75, 24.16], [2.134, 4.04, 18.904], [4.191, 7.541, 16.918], [10.219, 3.998, 24.529], [8.83, 0.647, 20.638], [10.216, 0.501, 24.528], [4.964, 4.0, 24.554], [6.109, 3.991, 20.978], [4.921, 2.253, 22.597], [6.127, 0.548, 20.951], [8.411, 9.029, 19.351], [4.501, 9.088, 20.46], [8.443, 1.238, 15.007], [2.203, 2.245, 22.782], [7.088, 7.519, 19.036], [1.088, 7.497, 23.058], [8.924, 9.25, 24.16], [7.278, 0.386, 19.268], [7.448, 5.751, 22.781], [3.588, 7.259, 20.304], [6.363, 2.318, 19.092], [7.779, 7.501, 24.595], [6.333, 4.002, 23.079], [10.174, 9.251, 22.573], [3.634, 0.505, 20.689], [8.884, 2.137, 18.654], [3.665, 2.097, 18.696], [5.085, 5.926, 16.639], [4.082, 0.829, 12.809], [6.828, 7.207, 17.107], [3.713, 5.408, 18.245], [0.907, 3.973, 20.913], [2.934, 9.15, 19.013], [0.097, 2.08, 13.736], [8.599, 6.179, 19.381], [1.456, 8.483, 16.749], [8.809, 6.506, 15.883], [0.262, 9.865, 16.671], [0.346, 10.031, 18.622], [7.107, 10.278, 15.453], [9.646, 3.111, 17.196], [0.316, 7.6, 20.89], [5.891, 4.655, 12.636], [9.862, 0.135, 10.334], [3.496, 2.021, 16.579], [6.95, 3.435, 11.63], [2.448, 0.552, 17.077], [8.886, 3.918, 20.631], [5.568, 0.525, 14.732]]}, "structure_after_r2SCAN": {"cell_angstrom": [10.5, 10.5, 30.0], "elements": "O Si Si Si O O O Si O O O O O O O Si O O Si Si O O Si O O Si O O Si O Si O Si O Si O O O Si O O O O O Si Si O O O Si O O O O Si O O Si O O O O O Si O Si O Si Si Si O O O O Hf O O O Hf Hf O Hf O Hf Hf O O Hf O O O O Hf O O O O Hf Hf O O O Hf O O Hf O O O O Hf O Hf Hf O O Hf Hf Hf O O O O O O O O O Hf O O Hf Hf Hf Hf O O O O Hf O O O O Te Sr O O O O O O O Sr Te O Te Te O O O Te Te O O O", "tags": "0001010110010101001110110111000101111000000100001001010101111010110001011212121111122222121211121222222211212221121212112122121111212212112221111111111111111111111111", "positions_angstrom": [[7.743, 0.365, 5.733], [9.655, 6.299, 8.352], [7.18, 1.645, 6.608], [8.973, 7.031, 11.403], [1.966, 5.513, 5.935], [2.671, 3.774, 9.887], [10.245, 7.582, 7.567], [2.209, 9.153, 10.493], [1.802, 0.188, 11.064], [6.762, 8.245, 5.539], [7.498, 1.3, 8.186], [8.536, 0.544, 12.506], [8.402, 5.485, 7.701], [6.936, 6.391, 14.336], [0.429, 5.288, 8.274], [8.835, 1.805, 13.477], [3.124, 0.401, 6.96], [3.268, 7.054, 7.698], [1.371, 2.901, 13.826], [1.55, 3.716, 11.046], [7.668, 6.134, 11.745], [9.973, 4.476, 5.982], [4.194, 7.224, 11.232], [5.382, 7.278, 12.316], [5.882, 6.712, 7.526], [1.941, 5.737, 14.949], [8.578, 8.59, 11.602], [7.213, 10.259, 10.302], [1.796, 0.036, 7.83], [5.55, 1.588, 6.409], [4.544, 6.226, 8.284], [1.228, 8.036, 11.085], [3.195, 3.532, 8.376], [9.282, 6.729, 9.838], [1.3, 6.609, 12.102], [8.107, 3.125, 12.858], [1.684, 6.768, 13.721], [1.057, 1.199, 8.724], [6.973, 10.341, 8.735], [4.412, 6.795, 5.399], [4.245, 4.676, 7.902], [9.366, 8.758, 5.547], [4.045, 2.17, 8.485], [2.951, 6.356, 11.665], [7.913, 9.271, 6.128], [8.308, 4.665, 6.304], [7.144, 5.593, 5.5], [2.264, 9.379, 8.875], [2.193, 3.005, 12.39], [2.872, 6.86, 6.12], [5.365, 10.351, 8.377], [4.765, 6.579, 9.835], [7.734, 9.245, 7.776], [3.723, 8.818, 11.024], [6.051, 6.814, 5.914], [5.683, 2.06, 11.66], [7.751, 3.126, 6.278], [8.561, 10.113, 11.198], [1.141, 4.363, 14.414], [2.403, 1.905, 14.591], [3.558, 5.436, 15.108], [1.903, 3.441, 7.364], [10.127, 6.776, 12.454], [0.908, 4.65, 6.841], [0.905, 5.111, 11.386], [6.461, 6.182, 12.867], [0.64, 10.018, 6.858], [0.274, 8.526, 6.367], [4.538, 0.976, 7.527], [0.62, 1.054, 10.258], [1.712, 7.989, 5.729], [0.392, 2.576, 10.727], [6.801, 0.537, 17.037], [1.805, 5.865, 22.604], [9.726, 2.382, 20.305], [9.778, 2.37, 22.398], [5.497, 9.438, 18.866], [1.806, 9.365, 22.607], [4.45, 2.36, 20.304], [4.298, 5.737, 20.289], [7.738, 4.296, 17.021], [9.891, 5.799, 20.196], [5.738, 5.718, 18.825], [3.272, 9.364, 24.004], [5.936, 0.621, 22.902], [7.051, 2.372, 22.605], [4.524, 5.87, 22.42], [5.936, 7.619, 22.903], [0.523, 0.578, 20.756], [4.567, 0.618, 24.377], [1.904, 3.44, 16.769], [7.382, 4.121, 24.421], [9.66, 9.545, 20.284], [3.162, 4.066, 20.363], [-0.366, 4.504, 18.087], [7.049, 9.37, 22.608], [5.69, 7.581, 20.743], [3.272, 2.364, 24.004], [8.528, 2.369, 23.985], [9.821, 7.619, 24.352], [7.38, 0.622, 24.42], [9.777, 5.868, 22.397], [3.27, 5.864, 24.002], [4.523, 9.37, 22.421], [8.894, 9.067, 16.215], [1.885, 0.66, 19.051], [2.124, 7.614, 24.421], [1.335, 6.156, 16.361], [2.124, 4.114, 24.42], [4.567, 7.616, 24.378], [0.692, 0.614, 22.885], [1.094, 6.074, 19.104], [2.18, 7.385, 17.953], [0.692, 4.114, 22.883], [0.646, 2.314, 18.847], [2.123, 0.614, 24.425], [7.06, 4.18, 19.133], [8.528, 5.868, 23.985], [1.758, 4.133, 18.747], [3.891, 7.578, 16.858], [9.822, 4.116, 24.353], [8.449, 0.756, 20.48], [9.819, 0.619, 24.353], [4.567, 4.118, 24.379], [5.735, 4.116, 20.795], [4.524, 2.371, 22.422], [5.738, 0.66, 20.778], [8.043, 9.14, 19.19], [4.13, 9.218, 20.29], [8.184, 1.368, 14.904], [1.806, 2.363, 22.607], [6.711, 7.653, 18.877], [0.691, 7.615, 22.883], [8.527, 9.368, 23.985], [6.91, 0.503, 19.112], [7.05, 5.87, 22.606], [3.234, 7.371, 20.075], [5.971, 2.436, 18.919], [7.382, 7.619, 24.419], [5.936, 4.12, 22.903], [9.777, 9.369, 22.398], [3.254, 0.63, 20.528], [8.497, 2.272, 18.498], [3.249, 2.278, 18.588], [4.79, 5.964, 16.606], [3.907, 0.946, 12.728], [6.501, 7.329, 16.955], [3.377, 5.449, 18.132], [0.516, 4.077, 20.721], [2.529, 9.273, 18.883], [-0.084, 2.14, 13.67], [8.242, 6.31, 19.184], [1.028, 8.53, 16.659], [8.635, 6.642, 15.946], [-0.037, 10.0, 16.508], [-0.042, 10.193, 18.437], [6.843, 10.412, 15.311], [9.286, 3.215, 17.047], [-0.064, 7.719, 20.705], [5.8, 4.661, 12.568], [9.797, 0.139, 10.303], [3.207, 2.146, 16.473], [6.793, 3.475, 11.485], [2.234, 0.621, 16.943], [8.503, 4.044, 20.455], [5.328, 0.72, 14.633]]}, "run_times": ["melt and quench of 2 cells with the learned potential PET-MAD, 64 runs (166 atoms): 2,461 to 4,590 s each on 4 vCPUs (AMD EPYC, Intel Xeon).", "r²SCAN relaxation, 128 runs (166 atoms): 135 to 1,340 s each on 16 vCPUs (AMD EPYC, Intel Xeon).", "HSE06 single point, 3 runs (166 atoms): 553 to 999 s each on 16 vCPUs (AMD EPYC, Intel Xeon)."]}